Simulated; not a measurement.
{"formula": "LaBr3", "space_group": "P6_3/m", "property": "orbital make-up of the electronic states", "method": {"name": "r²SCAN+rVV10, with Löwdin's projections of the states", "program": "our DFT code", "known_error": "In our tests on 61 crystals, our DFT code and VASP agreed within 0.05 eV on a centre and 1 point on a share nine times in ten, but another choice of orbitals often changes a share by 10 to 60% of itself, and typically moves a centre by 0.1 eV, or by 0.3 for an early metal's d and 0.7 for a metal's p."}, "notes": ["Our DFT code projects the states on free atoms' orbitals, made orthogonal by Löwdin's method, and our own script averages over energy, so counts and shares are approximate.", "A shell's centre is the mean energy of the middle 80% of its filled states, over all its element's atoms, and its marks are the means around their 10% and 90% points. Its count includes its share of the bonds, so a formally empty shell has one too.", "Energies are from the valence-band top, and states are counted down to −12 eV, or −17 for La 5d and Br 4p. A shell may have gaps between its marks, so its centre is a mean and needn't be a level. Weight in a distant band can pull a mark far out, and the centre too.", "The shares of the highest filled and the lowest empty state are means over any states that are degenerate with them. Those within 0.3 eV can differ, since a flatter band nearby can outweigh that state.", "The rest of the states lies in shells that aren't named, such as most elements' outer s, or in no orbital, as between the atoms. Most metals' empty p shells aren't projected on, so their neighbours' counts and shares take in part of that weight.", "The d shell of La is wide enough to take in part of the neighbours' states, so its weight in the filled states can be too high.", "The f shell of La is empty in the free atom, so its count is mixed in from other states, and its weight in the filled states depends much on the projection.", "r²SCAN puts the empty f levels of La too low, so their share of the lowest empty states can be too high.", "These states are calculated without spin–orbit coupling, which would split Br 4p.", "The remaining notes are on the crystal's structure and ground state.", "Only estimates put some other structures of this formula higher, so one may still be lower. They rest partly on a stored DFT result in VASP's r²SCAN+rVV10, shifted by a fit to the scale of our DFT code's r²SCAN+rVV10, and partly on a structure that a learned potential relaxed, and DFT didn't.", "The gap of a halide in r²SCAN+rVV10 is typically 25 to 35% too narrow, by our tests."], "values": {"filled_shells": {"La 5d": {"electrons_per_atom": 1.6, "centre_eV": null, "lower_mark_eV": null, "upper_mark_eV": -0.8}, "La 4f": {"electrons_per_atom": 0.2, "centre_eV": -1.19, "lower_mark_eV": -2.4, "upper_mark_eV": -0.3}, "Br 4p": {"electrons_per_atom": 5.4, "centre_eV": -1.56, "lower_mark_eV": -3.0, "upper_mark_eV": -0.4}}, "shares_within_0.3_eV_of_the_valence_band_top_percent": {"Br 4p": 95, "La 5d": 2, "La 4f": 1, "the rest": 1}, "shares_within_0.3_eV_of_the_conduction_band_bottom_percent": {"La 4f": 96, "La 5d": 3, "Br 4p": 1, "the rest": 1}, "shares_of_the_highest_filled_state_percent": {"Br 4p": 98, "La 5d": 1, "the rest": 1}, "shares_of_the_lowest_empty_state_percent": {"La 4f": 73, "La 5d": 20, "Br 4p": 2, "the rest": 5}}, "structure": {"cell": {"a": 7.964, "c": 4.509}, "sites": [["La", "2c", "1/3", "2/3", 0.25], ["Br", "6h", 0.3841, 0.086, 0.25]], "relaxed_in": "r²SCAN+rVV10", "starting_structure": "a measured one from the Crystallography Open Database"}, "ground_state": {"method": "r²SCAN+rVV10", "program": "our DFT code", "energy_above_hull_meV_per_atom": 0, "magnetic_order": "none"}, "notes_on_the_results": {"notes": ["Part of La 5d lies far down, among the s bands, which pull its lower mark down to −13.2 eV, and can pull its centre too, which comes out at −3.16 eV, so neither is given as a value."]}, "run_times": {"this_property": ["Our DFT code, r²SCAN+rVV10 single point with density of states (8 atoms, 96 k-points, 768-point k-mesh for the density of states): 11 s on 16 vCPUs (AMD EPYC)."]}}